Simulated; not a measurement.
{"property": "formation energy and charge levels of a defect in a 2D semiconductor or insulator", "host": "monolayer InSe (GaSe type)", "formula": "InSe", "defect": "Co on a site of In", "symbol": "Co_In", "series": ["Atoms on a site of In, in monolayer InSe, with what is put in changing", "Monolayers with Co on the site of a cation, with the host changing"], "method": "Plane-wave PAW DFT in our DFT code, on a free-standing monolayer that repeats only in its plane, with no symmetry and no vibrations. r²SCAN+rVV10 made 97 rough relaxations in a cell of 36 sites at one k-point, from different sites, remade bonds, random moves and net spins, and from the lowest neutral shapes among 120 relaxations in a learned potential. The search had no starts from the learned potential PET-MAD. In 3,051 other cases its starts gave a neutral form over 0.1 eV (4% of a typical gap) below the other first starts' in 1.0%, and such a form of another defect in 2.4%. That test covered only neutral states. r²SCAN+rVV10 relaxed the lowest few at each charge in the main cell of 144 sites at Γ, and HSE06, which has no dispersion here, relaxed the lowest few of those, and each charge's shape at the next. r²SCAN+rVV10 also tried HSE06's lowest. rev-vdW-DF2 relaxed only r²SCAN+rVV10's lowest, or failing that HSE06's. Each of these three functionals has its own lattice, which is held. Forces were brought under 0.025 eV/Å. The charges from −2 to +2 were tried. The screened hybrid is a single point on HSE06's structure. It is r²SCAN with a share of exact exchange that follows the sheet's calculated screening, from 14% at short range to 100% at long range. Spin–orbit coupling is only in the values that name it, which are single points with any moment along the normal. Each listed charge's lowest state in the main cell was tested by our DFT code's search for lower electronic states. A charged cell is corrected to a lone defect by our own form of the dielectric-slab correction (after Komsa and others, Phys. Rev. X 4, 031044), with r²SCAN+rVV10's static polarisabilities and the far atoms' potentials.", "lab_check_and_known_error": "This kind missed its lab check for levels, sites and ionisation energies, and passed it for the type of doping. The levels were measured by tunnelling in Mo and W dichalcogenides on substrates, while these sheets are free, and are themselves uncertain by 0.1 to 0.35 eV. With spin–orbit shifts added, HSE06's one-electron levels missed 21 measured depths by 0.30 eV on average (14% of the gap, against a mark of 10%), mostly by being shallower, and ordered 87% of clearly different pairs rightly. Its charge transition levels missed 12 by 0.29 eV (15%), the screened hybrid's by 0.27 (14%), and both ordered only 55% rightly. HSE06 had the measured type of doping in 24 of 26 cases, and the site, shape or spin in 10 of 14, some of them measured on thicker crystals, and two hosts' ionisation energies missed by 3% on average. Before doubtful measurements were set aside those were 25 of 29, 10 of 15 and, for three hosts, 6%. No formation energy was checked against a measurement. In r²SCAN+rVV10, and mostly in Mo and W dichalcogenides, a cell about twice as large moved formation energies and levels by 0.02 eV on average (under 1% of the mean energy or gap), though a shallow carrier's can move by 0.2. In that functional VASP repeated 49 formation energies to 0.02 eV on average (0.7% of their mean size), and 99 levels to under 0.01 eV (0.3% of the gap). In 59 cases from across this kind, a search with three times the starts found an HSE06 state that was over 0.1 eV lower (4% of a typical gap) at 10 of 195 charges, by up to 0.85 eV, though at none in a Mo or W dichalcogenide.", "definitions": "A defect counts as named while its guests stay near their sites and no other atom leaves its own by most of a bond. Other defects of the same atoms, such as swaps, weren't searched in full. Charge transition levels are thermodynamic, between the lowest shapes and spins found at each charge, and include the weakly screened energy of charging a sheet in vacuum. Of the band gaps, only the screened hybrid's and G₀W₀'s have that energy too, so a level just beyond another method's edge (a negative depth) can be inside a free sheet's gap. The screened hybrid's depths can be a few tenths of an eV too large, as its gap is mostly wider than G₀W₀'s and lacks spin–orbit coupling. A substrate or a dielectric would narrow the gap, and make donors and acceptors shallower. A carrier spreads over the cell if its mean weight on the outer half of the atoms is over 60% of that on all. A charge that is only such a carrier isn't counted, and a method that doesn't hold a charge has no value for its levels. A defect that is positive at mid-gap acts as a donor, and one that is negative as an acceptor, while a neutral one may still be a deep trap. There two charges are given where a level lies within 0.1 eV, and a neutral defect's spread carrier counts as given up. The screening length is 2π times the in-plane polarisability. One-electron levels are Kohn–Sham eigenvalues above that method's valence band, aligned by the far atoms with no charge correction. They're among the ten bands on either side of the last filled one, less those that spread over the cell. Without spin or spin–orbit coupling each holds two electrons. HSE06's solid reservoirs have r²SCAN+rVV10's cells, which are scaled to its own minimum unless they hold layers, chains or molecules. In a limit that is rich in one of the host's elements, the monolayer sets the other's, and no further compound is considered. A method in which the monolayer is unstable against its elements has no such limits. Heights count from the bent sheet, and nearest atoms are in Å from the defect's middle, with z along the normal. Moments are Hirshfeld's. A small v is a vacancy.", "notes": ["The functionals differ over magnetic metals, and HSE06 suits them least, so formation energies from metallic Co are less sure, though the levels don't rest on that. In HSE06, r²SCAN+rVV10 and rev-vdW-DF2 that metal has 2.0, 1.7 and 1.6 μB, and a cohesion of 3.2, 4.9 and 5.2 eV an atom.", "At the charge +2, HSE06 didn't hold a further hole at the defect.", "At the charge -2, HSE06 didn't hold a further electron at the defect."], "host_values": {"lattice_constants_Å": {"HSE06": [4.039], "r²SCAN+rVV10": [4.007], "rev-vdW-DF2": [4.049]}, "bonds_in_HSE06_Å": {"In–Se": [2.65], "In–In": [2.8]}, "band_gap_eV": {"HSE06": 2.27, "screened hybrid": 3.18, "r²SCAN+rVV10": 2.07, "rev-vdW-DF2": 1.46, "r²SCAN+rVV10 with spin–orbit coupling": 2.05, "G₀W₀ from r²SCAN, on HSE06's structure": 3.02}, "valence_band_from_the_vacuum_eV": {"HSE06": -6.43, "screened hybrid": -6.95, "r²SCAN+rVV10": -6.27, "rev-vdW-DF2": -6.16, "r²SCAN+rVV10 with spin–orbit coupling": -6.24}, "static_screening_length_in_r²SCAN+rVV10_Å": 40.1, "carriers_trapped_by_the_perfect_sheet": {"about": "In the same cells and methods, the sheet with no defect was searched for a pair of holes or of electrons that traps itself, from joined atoms and broken bonds, and in HSE06 for a single carrier, from a few distortions. A positive depth means that they are lower trapped than in the band, and a negative one that the state is metastable. No barrier to trapping was calculated, and none of this was checked against a measurement.", "states": [{"carriers": "a hole", "structure_in_HSE06": "No bond is made or broken. The largest moment is 0.09 μB, on Se.", "transition": "(+1/0)", "above_the_valence_band_eV": {"HSE06": -0.24, "screened hybrid": 0.2}}, {"carriers": "two holes", "structure_in_HSE06": "One In lies 1.09 Å outwards from a site of In, with 3 Se at 2.52 Å. One In lies 1.09 Å outwards from a site of In, with 3 Se at 2.52 Å. Those two sites are 2.80 Å apart, one above the other.", "transition": "(+2/0)", "above_the_valence_band_eV": {"HSE06": -0.41, "screened hybrid": -0.05, "r²SCAN+rVV10": -0.74}}]}, "formation_energy_eV_per_formula_unit": {"HSE06": -1.29, "r²SCAN+rVV10": -1.2, "rev-vdW-DF2": -0.89}}, "formation_energy_when_neutral_eV": {"from hcp Co and solid In (I4/mmm)": {"HSE06": 1.05, "r²SCAN+rVV10": 1.83, "rev-vdW-DF2": 1.93}, "on the two limits": "They are lower bounds, since a guest's own compounds with the host's elements may form first, which can raise them by several eV.", "In-rich, with Co from hcp Co": {"HSE06": 1.05, "r²SCAN+rVV10": 1.83, "rev-vdW-DF2": 1.93}, "Se-rich, with Co from hcp Co": {"HSE06": -0.24, "r²SCAN+rVV10": 0.63, "rev-vdW-DF2": 1.04}}, "charge_with_the_Fermi_level_at_mid_gap": {"HSE06": "0", "screened hybrid": "0", "r²SCAN+rVV10": "0", "rev-vdW-DF2": "0"}, "charges_stable_within_the_gap": {"HSE06": [1, 0, -1], "screened hybrid": [1, 0, -1]}, "charge_transition_levels": [{"transition": "(+1/0)", "from_the_vacuum_eV": {"HSE06": -6.01, "screened hybrid": -6.22, "r²SCAN+rVV10": -6.31, "rev-vdW-DF2": -6.51, "r²SCAN+rVV10 with spin–orbit coupling": -6.31}, "above_the_valence_band_eV": {"HSE06": 0.43, "screened hybrid": 0.73, "r²SCAN+rVV10": -0.04, "rev-vdW-DF2": -0.35, "r²SCAN+rVV10 with spin–orbit coupling": -0.07}, "below_the_conduction_band_eV": {"HSE06": 1.84, "screened hybrid": 2.45, "r²SCAN+rVV10": 2.11, "rev-vdW-DF2": 1.81, "r²SCAN+rVV10 with spin–orbit coupling": 2.12}}, {"transition": "(0/-1)", "from_the_vacuum_eV": {"HSE06": -5.17, "screened hybrid": -5.2, "r²SCAN+rVV10": -5.04, "rev-vdW-DF2": -4.93, "r²SCAN+rVV10 with spin–orbit coupling": -5.04}, "above_the_valence_band_eV": {"HSE06": 1.26, "screened hybrid": 1.75, "r²SCAN+rVV10": 1.22, "rev-vdW-DF2": 1.23, "r²SCAN+rVV10 with spin–orbit coupling": 1.2}, "below_the_conduction_band_eV": {"HSE06": 1.01, "screened hybrid": 1.43, "r²SCAN+rVV10": 0.85, "rev-vdW-DF2": 0.24, "r²SCAN+rVV10 with spin–orbit coupling": 0.84}}], "agreement_of_the_methods": "HSE06, r²SCAN+rVV10 and rev-vdW-DF2 agree on the sign of the formation energy from the elements, and span 0.88 eV, or 46% of the largest. HSE06, screened hybrid, r²SCAN+rVV10 and rev-vdW-DF2 agree on its charge at mid-gap. From the vacuum, the 4 functionals' (+1/0) levels span 0.50 eV, or 22% of HSE06's gap. From the vacuum, the 4 functionals' (0/-1) levels span 0.27 eV, or 12% of HSE06's gap.", "states": [{"charge": 1, "method": "HSE06", "net_spin_μB": 3, "structure": "One Se lies 1.05 Å from the sheet's middle plane, bridging two atoms, with 1 Co at 2.39 Å and 3 In at 2.72 and 2.91 (×2) Å. One Co lies 1.03 Å outwards and 0.24 Å sideways from a site of In, with 3 Se at 2.39 Å. From it, that site's other neighbours are 1 In at 3.98 Å. A site of Se is empty, and around it In–In is 4.43 Å, against 4.04 Å in the perfect sheet. Those two sites are 2.65 Å apart. The sheet bends by 0.3 Å across the cell.", "largest_moments_μB": ["Co 2.65", "Se 0.08", "Se 0.07", "Se 0.07"], "Bader_charges_e": ["Se -0.91", "Co +0.89"], "one_electron_levels_in_the_gap_eV": {"HSE06": ["2.09 (×2): down, empty, 54% on Co, 25% on Se, 22% on In", "2.23: down, empty, 38% on Co, 37% on Se, 26% on In"], "r²SCAN+rVV10 with spin–orbit coupling": ["1.15: empty", "1.25: empty", "1.61: empty", "1.92: empty"]}, "charge_correction_eV": 0.69, "nearest_atoms": ["Se 0.33 -0.19 0.95", "Co -1.28 0.74 2.46", "Se -1.08 3.08 2.88", "Se -3.21 -0.61 2.88", "In -0.74 0.43 -1.48", "In 3.07 0.79 0.94", "In 0.85 -3.05 0.94", "Se 2.87 -3.90 2.41", "Se 4.81 -0.53 2.41", "Se 2.97 2.84 2.56", "Se -0.97 -3.99 2.56", "In -5.16 0.64 1.60", "In -3.14 4.14 1.60", "Se 1.09 -0.63 -2.98", "In 0.93 4.12 1.47", "In -3.10 -2.87 1.47", "In 1.01 -3.03 -1.84", "In 3.13 0.64 -1.84"], "next_states_found": [{"higher_by_eV": {"HSE06": 0.11}, "net_spin_μB": 3, "structure": "One Co lies 0.85 Å outwards from a site of In, with 3 Se at 2.40 Å. From it, that site's other neighbours are 1 In at 4.65 Å."}, {"higher_by_eV": {"HSE06": 0.66}, "net_spin_μB": 1, "structure": "One Co lies 0.23 Å outwards from a site of In, with 3 Se at 2.40 (×2) and 2.42 Å and 1 In at 2.80 Å. Its moments are opposed (a broken-symmetry state), so this isn't a true gap between multiplets."}]}, {"charge": 0, "method": "HSE06", "net_spin_μB": 2, "structure": "One Co lies 0.22 Å outwards from a site of In, with 3 Se at 2.41 Å and 1 In at 2.82 Å.", "largest_moments_μB": ["Co 2.42", "In -0.24", "Se -0.09", "Se -0.09", "Se -0.09"], "Bader_charges_e": ["Co +0.69"], "one_electron_levels_in_the_gap_eV": {"HSE06": ["0.02 (×2): up, filled, 66% on Se, 34% on In", "1.30: up, empty, 52% on Se, 34% on In, 14% on Co", "0.01 (×2): down, filled, 66% on Se, 34% on In"], "r²SCAN+rVV10 with spin–orbit coupling": ["0.03 (×2): filled", "0.11 (×2): filled", "1.00: empty", "1.79: empty", "1.85: empty", "1.88: empty"]}, "nearest_atoms": ["Co 0.00 0.00 1.64", "Se 0.00 2.26 2.48", "Se 1.96 -1.13 2.48", "Se -1.96 -1.13 2.48", "In 0.00 0.00 -1.18", "In -2.05 3.50 1.40", "In 4.06 0.03 1.40", "In 2.06 3.50 1.40", "In 2.01 -3.53 1.40", "In -4.06 0.03 1.40", "In -2.01 -3.53 1.40"], "next_states_found": [{"higher_by_eV": {"HSE06": 0.42}, "net_spin_μB": 4, "structure": "One Co lies 0.24 Å outwards and 0.08 Å sideways from a site of In, with 3 Se at 2.43 Å and 1 In at 3.03 Å."}]}, {"charge": -1, "method": "HSE06", "net_spin_μB": 3, "structure": "One Co lies 0.23 Å outwards from a site of In, with 3 Se at 2.47 Å and 1 In at 2.71 Å.", "largest_moments_μB": ["Co 2.62", "Se 0.06", "Se 0.06", "Se 0.06"], "Bader_charges_e": ["Co +0.73"], "one_electron_levels_in_the_gap_eV": {"HSE06": ["0.11 (×2): up, filled, 65% on Se, 35% on In", "0.64: up, filled, 57% on Se, 31% on In, 12% on Co", "0.12 (×2): down, filled, 65% on Se, 34% on In", "0.16: down, filled, 55% on Se, 28% on In, 17% on Co"], "r²SCAN+rVV10 with spin–orbit coupling": ["0.06 (×2): filled", "0.07: filled", "0.12 (×3): filled", "0.27 (×2): filled", "0.77: filled"]}, "charge_correction_eV": 0.68, "nearest_atoms": ["Co 0.00 0.00 1.66", "In 0.00 0.00 -1.05", "Se 0.00 2.27 2.64", "Se -1.96 -1.13 2.65", "Se 1.97 -1.13 2.64", "In -1.98 3.45 1.40", "In 1.98 3.45 1.40", "In 2.00 -3.44 1.40", "In -3.97 -0.01 1.41", "In -1.99 -3.44 1.41", "In 3.98 -0.01 1.40"]}], "lowest_neutral_shapes_of_the_search": [{"method": "r²SCAN+rVV10, roughly, in the small cell", "above_the_lowest_eV": 0.0, "net_spin_μB": 2, "structure": "One Co lies 0.19 Å outwards from a site of In, with 3 Se at 2.36 Å and 1 In at 2.66 Å."}, {"method": "r²SCAN+rVV10, roughly, in the small cell", "above_the_lowest_eV": 0.97, "net_spin_μB": 0, "structure": "One Co lies 0.32 Å outwards and 0.23 Å sideways from a site of In, with 3 Se at 2.25 (×2) and 2.28 Å and 1 In at 2.54 Å."}], "run_times": ["r²SCAN+rVV10 single point in our DFT code (36 atoms): 12 s on 4 vCPUs (AMD EPYC).", "r²SCAN+rVV10 rough relaxations of the search, up to eight in turn, in our DFT code, 25 runs (36 atoms): 44 to 2,557 s each on 4 vCPUs (AMD EPYC 9755).", "relaxations with a learned potential, and not DFT (36 atoms): 4 s on one shared H100.", "r²SCAN+rVV10 single point in our DFT code, 2 runs (144 atoms): 93 to 102 s each on 16 vCPUs (AMD EPYC).", "r²SCAN+rVV10 relaxation in our DFT code (144 atoms): 717 s on 16 vCPUs (AMD EPYC 9755).", "r²SCAN+rVV10 relaxation in our DFT code, in which at least one calculation stopped for want of memory, 9 runs (144 atoms): 243 to 701 s each on 16 vCPUs (AMD EPYC 9755, Intel Xeon 6975P-C, Intel Xeon Platinum 8375C).", "r²SCAN+rVV10 relaxation in our DFT code, 9 runs (144 atoms): 22 to 59 s each on one H100.", "HSE06 single point in our DFT code (144 atoms): 15 s on one H200.", "HSE06 relaxation in our DFT code, 10 runs (144 atoms): 29 to 117 s each on one H100.", "HSE06 search for a lower electronic state in our DFT code, 3 runs (144 atoms): 71 to 119 s each on one H100.", "r²SCAN+rVV10 search for a lower electronic state in our DFT code, in which at least one calculation stopped for want of memory, 4 runs (144 atoms): 255 to 817 s each on 16 vCPUs (AMD EPYC 9755).", "r²SCAN+rVV10 search for a lower electronic state in our DFT code, 4 runs (144 atoms): 33 to 66 s each on one H100.", "screened hybrid single point in our DFT code (144 atoms): 60 s on one H200.", "screened hybrid single point with a search for a lower electronic state in our DFT code, 3 runs (144 atoms): 281 to 562 s each on one H100.", "rev-vdW-DF2 single point in our DFT code (144 atoms): 48 s on 16 vCPUs (AMD EPYC).", "rev-vdW-DF2 relaxation with a search for a lower electronic state in our DFT code, 3 runs (144 atoms): 579 to 2,234 s each on 16 vCPUs (AMD EPYC 9755, Intel Xeon 6975P-C).", "r²SCAN+rVV10 spin–orbit single point in our DFT code (144 atoms): 19 s on one H200.", "r²SCAN+rVV10 spin–orbit single point with a search for a lower electronic state in our DFT code, 3 runs (144 atoms): 77 to 146 s each on one H100.", "r²SCAN+rVV10 single point in our DFT code, in which at least one calculation stopped for want of memory, 3 runs (144 atoms): 274 to 746 s each on 16 vCPUs (AMD EPYC 9755).", "r²SCAN+rVV10 single point in our DFT code, 3 runs (144 atoms): 15 to 30 s each on one H100."]}